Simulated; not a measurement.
{"step": "Al(N(CH3)2)3* + ZrCl4* → Al(N(CH3)2)3Cl* + ZrCl3*", "face": "D0₂₃-ZrAl₃(110)", "about": "Part of a network of reactions for the thermal atomic layer deposition of ZrAl3 on itself. The slab was cut from the crystal at rev-vdW-DF2's lattice (a = 4.007, c = 17.296 Å), and is 8.6 Å thick, with its lowest 57% of atoms held and Al outermost. In rev-vdW-DF2 it had the lowest surface energy of 26 endings of 5 low-index faces that aren't polar, each in its smallest cell, at chemical potentials midway between those of the film's equilibria with its two neighbouring solids. In rev-vdW-DF2's tests of this slab with Cl, CO and an adatom, a finer k-mesh than the energies' moved an energy of adsorption by up to 0.03 eV (1.9%), a wider cell (where the site was the same) by 0.01 eV (0.7%), and more held layers by 0.05 eV (3.6%), where the percentages are of those energies' mean size. The film is taken to be this form of the crystal, though it may grow in another, or be amorphous.", "method": "Plane-wave PAW DFT in our DFT code. rev-vdW-DF2 made the structures and vibrations, from starts that learned potentials proposed, and r²SCAN+rVV10, optB88-vdW and RPBE are single points on those structures. optB88-vdW is close kin to rev-vdW-DF2, so their agreement shows little, and RPBE has no dispersion, so it binds large fragments too weakly. A star marks what is adsorbed. Each fragment is alone in its cell on a clean face, where a film that grows is crowded and rough. Energies are electronic, with no zero-point energy unless they say so. The slab is Al110Zr30, with its lowest 80 atoms held, in a cell of 2.45 nm² by 27.5 Å, with a dipole correction. Its k-mesh is 2×2 shifted for structures and 2×2 shifted for energies, which are extrapolated from a Gaussian smearing of 0.2 eV. Each energy had a search for lower electronic states. rev-vdW-DF2's also tested for a magnet, and the other methods have spin only where it found one. Wavenumbers are with the slab held still, so by the reduced mass the stretch of a bond to one of its atoms is too low, by up to about half where that atom is much the lighter. Reactants and products are each at their lowest found, and apart, from runs that aren't among those timed here. For a metal complex that any cycle doses, a whole silane, H2, O2, O3 and N2O, that is only among the forms in which it lands from the gas. Atoms count as bonded within 1.22 times the sum of their covalent radii plus 0.1 Å, and hollows of different stacking aren't told apart.", "search": "The learned potential PET-MAD began 18 scans and 40 guesses with the bonds half made, and refined the lowest, which it also tried at 24 other places. Another learned potential climbed from 32 copies of the lowest tops. DFT tried 3 of the lowest paths, and a lower one may exist. Moves between sites and conformers are taken to be faster than the step. One calculator jumped between all these structures, which is the likely cause of any warning on its trajectory's energy.", "known_errors": ["Against 15 barriers of small molecules on Ru, Rh, Ir and NiAl, derived from measurements (three are those of functionals that match molecular beams, one of them RPBE), the mean absolute error was 0.41 eV (46% of the mean size) in rev-vdW-DF2, 0.50 (55%) in r²SCAN+rVV10, 0.35 (39%) in optB88-vdW and 0.16 (18%) in RPBE. On average rev-vdW-DF2 put the 7 from the gas 0.56 eV (77%) too low, the 5 splittings on the surface 0.29 eV (31%) too low and the 3 recombinations 0.28 eV (22%) too high. In rev-vdW-DF2, 29 differences between them of over 0.2 eV (0.87 on average) were 58% off, and 86% had the right sign. So rev-vdW-DF2 missed our pass mark (0.2 eV and 25%, with differences under 50% off and 85% right in sign). RPBE met it. Trends between faces are barely tested. No measured case had a halogen, a precursor or a large ligand, or was on Mo or a silicide.", "In all 26 whole reactions that were checked against tabulated enthalpies (of metal halides, carbonyls and RuO₄), all four methods put the way from the gaseous precursor to the film too far uphill, by a mean 1.6 to 1.9 eV a molecule (47% to 57% of the mean size). Their spread doesn't show this error, and how it's shared among the steps is unknown.", "A random 162 steps were searched again on PET-MAD alone, about three times as hard and from another seed. In rev-vdW-DF2 its top was over 0.1 eV lower (about 14% of a typical barrier) in 24, and that much higher in 11. Only 10 of the lower ones were converged saddles that lead to the products, and those were at most 0.5 eV lower.", "As a test of the program alone, VASP made r²SCAN+rVV10 single points on the same structures for 1099 steps of smaller fragments without spin. Its barriers differed from our DFT code's by a mean 0.004 eV (0.6% of their mean size), and by at most 0.03."], "outcome": "The top is a saddle that was converged on DFT's forces, with a negative curvature along its mode. DFT relaxations from its two sides gave the structures before and after it. Those could stop at 0.05 eV/Å, so either may be a shelf and no true minimum.", "top_above_the_reactants_eV": {"rev-vdW-DF2": 1.46, "r²SCAN+rVV10": 1.54, "optB88-vdW": 1.35, "RPBE": 1.4, "range": "0.19 eV, 13% of their mean size (0.19 eV without RPBE)"}, "reaction_energy_eV": {"rev-vdW-DF2": 0.87, "r²SCAN+rVV10": 0.94, "optB88-vdW": 0.81, "RPBE": 0.96, "range": "0.15 eV, 17% of their mean size (0.13 eV without RPBE)", "signs": "agree"}, "rates": {"about": "By transition-state theory, at kT/h over the highest in free energy of the top and the two sides, with no tunnelling, diffusion or count of equivalent paths. Where two fragments meet, a constant is per site, and is to be multiplied by both coverages. The adsorbate's atoms vibrate harmonically on a rigid slab, with imaginary modes and those under 50 cm⁻¹ raised to that, which understates the entropy of what is loosely bound.", "°C": [200, 300, 400], "forward": {"rev-vdW-DF2_zero_point_change_to_the_top_eV": -0.01, "rev-vdW-DF2_prefactor_over_the_top_at_300_°C_per_s": "5.0e+13", "log10_rate_constant_per_s": {"rev-vdW-DF2": [-1.8, 0.9, 2.9], "r²SCAN+rVV10": [-2.7, 0.2, 2.3], "optB88-vdW": [-0.6, 1.9, 3.7], "RPBE": [-1.2, 1.5, 3.3], "range": [2.1, 1.7, 1.4], "range_without_RPBE": [2.1, 1.7, 1.4]}}, "backward": {"rev-vdW-DF2_zero_point_change_to_the_top_eV": -0.06, "rev-vdW-DF2_prefactor_over_the_top_at_300_°C_per_s": "1.2e+14", "log10_rate_constant_per_s": {"rev-vdW-DF2": [8.4, 9.4, 10.2], "r²SCAN+rVV10": [8.3, 9.4, 10.1], "optB88-vdW": [8.9, 9.9, 10.5], "RPBE": [10.0, 10.8, 11.3], "range": [1.7, 1.4, 1.2], "range_without_RPBE": [0.6, 0.5, 0.4]}}}, "in_rev-vdW-DF2": {"apart": {"Al(N(CH3)2)3*": "Al to 2 Al and 1 Zr; N to 1 Al (×2)", "ZrCl4*": "Zr to 4 Al and 1 Zr; Cl to 1 Al (×4)", "Al(N(CH3)2)3Cl*": "Al to 1 Al; N to 1 Al (×3)", "ZrCl3*": "Zr to 4 Al and 1 Zr; Cl to 1 Al (×3)"}, "along_the_path": {"before": {"eV_against_the_top_on_the_structures_mesh": -1.0, "parting_Zr29–Cl31_Å": 2.47, "forming_Al1–Cl31_Å": 3.73, "bonded": "Al to 2 Al and 1 Zr; N to 1 Al (×2); Zr to 4 Al and 1 Zr; Cl to 1 Al (×4)"}, "top": {"eV_against_the_top_on_the_structures_mesh": 0.0, "parting_Zr29–Cl31_Å": 3.06, "forming_Al1–Cl31_Å": 2.53, "bonded": "Al to 1 Al; N to 1 Al (×2); Zr to 4 Al and 1 Zr; Cl to 1 Al (×4)"}, "after": {"eV_against_the_top_on_the_structures_mesh": -0.43, "parting_Zr29–Cl31_Å": 4.69, "forming_Al1–Cl31_Å": 2.16, "bonded": "N to 1 Al (×2); Zr to 4 Al and 1 Zr; Cl to 1 Al (×2)"}}, "at_the_top": {"bonds_to_the_slab_Å": {"Al1–Al(s)": [3.17], "N6–Al(s)": [2.06], "N15–Al(s)": [2.09], "Zr29–Zr(s)": [3.01], "Zr29–Al(s)": [3.11, 3.11, 3.19, 3.2], "Cl30–Al(s)": [2.68], "Cl31–Al(s)": [2.54], "Cl32–Al(s)": [2.49], "Cl33–Al(s)": [2.43]}, "own_bonds_Å": {"Al1–N6": 1.95, "C2–N6": 1.49, "N6–C7": 1.49, "Al1–N15": 1.92, "C11–N15": 1.49, "N15–C16": 1.49, "Al1–N24": 1.81, "C20–N24": 1.45, "N24–C25": 1.46, "Zr29–Cl30": 2.44, "Al1–Cl31": 2.53, "Zr29–Cl31": 3.06, "Zr29–Cl32": 2.5, "Zr29–Cl33": 2.5}, "bader_charge_e": -1.85, "bader_charges_e": {"Al1": 2.38, "C2": 0.26, "N6": -1.49, "C7": 0.26, "C11": 0.27, "N15": -1.51, "C16": 0.27, "C20": 0.36, "N24": -1.39, "C25": 0.35, "Zr29": 1.43, "Cl30": -0.71, "Cl31": -0.86, "Cl32": -0.76, "Cl33": -0.75}, "work_function_eV": {"clean": 4.21, "with_it": 3.77}, "d_band_centre_of_the_bonded_atoms_when_clean_eV": 1.24, "largest_move_of_a_slab_atom_Å": 0.25, "wavenumbers_cm-1": "86i 48 52 55 57 64 67 77 83 93 100 110 115 124 127 128 136 141 154 166 169 190 195 203 213 219 223 233 237 244 265 271 277 284 295 315 317 348 369 390 439 464 527 571 628 861 871 971 992 1002 1054 1065 1067 1072 1078 1080 1123 1129 1135 1142 1190 1195 1253 1372 1381 1394 1398 1408 1410 1415 1419 1423 1426 1431 1436 1437 1445 1449 1453 1455 1471 2838 2853 2857 2876 2886 2887 2903 2908 2948 2952 2960 2967 2986 3005 3014 3021 3031 3035", "structure_Å": "Al1 0.00 0.00 2.74; C2 -2.76 -0.58 3.00; H3 -2.67 -1.64 2.73; H4 -2.55 -0.44 4.08; H5 -3.80 -0.27 2.80; N6 -1.84 0.26 2.17; C7 -2.17 1.68 2.48; H8 -3.21 1.91 2.17; H9 -1.51 2.36 1.92; H10 -2.08 1.87 3.56; C11 -0.16 -2.92 2.71; H12 -0.19 -2.95 3.81; H13 0.33 -3.84 2.35; H14 -1.18 -2.93 2.31; N15 0.60 -1.74 2.19; C16 2.01 -1.88 2.63; H17 2.40 -2.87 2.32; H18 2.11 -1.81 3.72; H19 2.64 -1.11 2.17; C20 0.44 -0.58 5.54; H21 0.29 -1.62 5.21; H22 1.48 -0.49 5.90; H23 -0.22 -0.43 6.43; N24 0.12 0.38 4.50; C25 0.26 1.73 5.02; H26 1.28 1.93 5.39; H27 0.04 2.49 4.25; H28 -0.44 1.90 5.87; Zr29 4.63 2.80 1.59; Cl30 3.74 4.91 2.43; Cl31 1.86 1.62 2.18; Cl32 5.10 0.43 2.25; Cl33 6.90 3.46 2.40; Al(s) 0.32 -1.76 0.12; Al(s) -2.08 -0.22 0.18; Zr(s) 4.83 3.02 -1.40; Al(s) 4.69 5.57 0.02; Al(s) 7.13 4.09 0.07; Al(s) 4.93 0.30 -0.24; Al(s) 2.36 1.82 -0.30"}}, "notes": ["Whatever has over nine atoms other than H is in a wider cell than the rest. Each energy is taken against its own cell's clean slab."], "run_times": ["a search for a fragment's poses with the learned potential PET-MAD (168 atoms): 2,512 s on 16 vCPUs (AMD EPYC).", "a search for a step's saddles with the learned potential PET-MAD (173 atoms): 3,064 s on 16 vCPUs (AMD EPYC).", "rev-vdW-DF2 search for a saddle and its ends in our DFT code, with the learned potential PET-MAD choosing the steps (173 atoms): 2,464 s on 16 vCPUs (AMD EPYC).", "rev-vdW-DF2 relaxation of a slab in our DFT code (140 atoms): 65 s on 16 vCPUs (AMD EPYC).", "rev-vdW-DF2 single point on a slab in our DFT code, with a search for lower electronic states, 3 runs (140 to 173 atoms): 54 to 376 s each on 16 vCPUs (AMD EPYC).", "r²SCAN+rVV10 single point on a slab in our DFT code, with a search for lower electronic states, 2 runs (140 to 173 atoms): 255 to 318 s each on 16 vCPUs (AMD EPYC, Intel Xeon).", "optB88-vdW single point on a slab in our DFT code, with a search for lower electronic states, 2 runs (140 to 173 atoms): 87 to 119 s each on 16 vCPUs (Intel Xeon).", "RPBE single point on a slab in our DFT code, with a search for lower electronic states, 2 runs (140 to 173 atoms): 33 to 92 s each on 16 vCPUs (AMD EPYC, Intel Xeon).", "searches for saddles and their ends with a learned potential, and not DFT (173 atoms): 33 s on one shared H100.", "rev-vdW-DF2 force constants of an adsorbate by finite differences in our DFT code, 6 runs (173 atoms): 1,062 to 3,615 s each on 16 vCPUs (AMD EPYC, Intel Xeon)."]}